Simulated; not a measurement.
{"formula": "RbTi2(PO4)3", "space_group": "R-3c", "property": "electric field gradients and quadrupole couplings", "method": {"name": "r²SCAN", "program": "dft", "known_error": "In our tests on 74 crystals, 83 quadrupole couplings of various elements lay typically 10% from the measured ones, and within 25% four times in five, though small ones can be far off."}, "notes": ["The gradients are for atoms at rest. Vzz is the tensor's principal value of largest size. A coupling is the size of eQVzz/h, for the isotope's tabulated quadrupole moment Q (Stone, IAEA, INDC(NDS)-0833, 2021). A site's number counts its element's sites in the structure's order.", "The remaining notes are on the crystal's structure and ground state.", "In a wide-gap oxide of Ti, V, Nb, Ta, Mo or W, the gap in r²SCAN is typically 0 to 15% below the measured edge of absorption, by our tests."], "structure": {"cell": {"a": 8.335, "c": 23.659}, "sites": [["Rb", "6b", 0, 0, 0], ["Ti", "12c", 0, 0, 0.1511], ["P", "18e", 0.2794, 0, 0.25], ["O", "36f", 0.0314, 0.2011, 0.898], ["O", "36f", 0.0657, 0.2121, 0.1995]], "relaxed_in": "r²SCAN", "starting_structure": "a measured one from the Crystallography Open Database"}, "values": {"sites": {"Rb": {"Vzz_1e21_V_per_m2": -7.91, "asymmetry": 0.0, "isotope": "87Rb", "quadrupole_coupling_size_MHz": 25.5, "highest_NQR_line_MHz": 12.8}, "Ti": {"Vzz_1e21_V_per_m2": -0.78, "asymmetry": 0.0, "Vzz_axis": "along c", "isotope": "49Ti", "quadrupole_coupling_size_MHz": 4.65, "highest_NQR_line_MHz": 0.995}, "P": {"Vzz_1e21_V_per_m2": -0.76, "asymmetry": 0.62}, "O1": {"Vzz_1e21_V_per_m2": 9.79, "asymmetry": 0.08, "isotope": "17O", "quadrupole_coupling_size_MHz": 6.06, "highest_NQR_line_MHz": 1.82}, "O2": {"Vzz_1e21_V_per_m2": 9.32, "asymmetry": 0.11, "isotope": "17O", "quadrupole_coupling_size_MHz": 5.77, "highest_NQR_line_MHz": 1.73}}}, "ground_state": {"method": "r²SCAN", "program": "dft", "energy_above_hull_meV_per_atom": 0, "magnetic_order": "none"}, "run_times": {"this_property": ["r²SCAN single point with electric field gradients (36 atoms, 108 k-points): 10 s on 16 vCPUs (AMD EPYC)."]}}